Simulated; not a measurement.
{"formula": "Ba3AsCl3", "space_group": "Pm-3m", "property": "spin–orbit splittings at the band edges", "method": {"name": "r²SCAN with spin–orbit coupling", "program": "dft", "known_error": "In our tests on 11 semiconductors with no atom heavier than tellurium, r²SCAN's split-off energies were typically 5% under the measured ones (in Carrier and Wei, arXiv:cond-mat/0403409), while its gaps are usually too narrow, and its spin splittings have had only one test against measurement (Sakano et al., arXiv:1205.3005)."}, "notes": ["The bands, and so the gap, were made self-consistent with spin–orbit coupling, with no atom moved.", "The crystal has an inversion, which with time reversal keeps every level twofold, so no band's spins are split.", "The remaining notes are on the crystal's structure and ground state.", "The gap in r²SCAN+rVV10 is typically 20 to 30% too narrow, by our tests."], "structure": {"cell": {"a": 6.419}, "sites": [["Ba", "3c", 0, 0.5, 0.5], ["As", "1b", 0.5, 0.5, 0.5], ["Cl", "3d", 0.5, 0, 0]], "relaxed_in": "r²SCAN+rVV10", "starting_structure": "a calculated one from the Open Quantum Materials Database"}, "values": {"r²SCAN_gap_without_the_coupling_eV": 1.21, "r²SCAN_gap_with_the_coupling_eV": 1.17, "valence_top_at": "Γ", "conduction_bottom_at": "Γ", "valence_split_off_energy_eV": 0.13, "valence_spin_splitting_meV": 0, "valence_spin_splitting_coefficient_α_eV_Å": 0, "conduction_split_off_energy_eV": 0.002, "conduction_spin_splitting_meV": 0, "conduction_spin_splitting_coefficient_α_eV_Å": 0}, "ground_state": {"method": "r²SCAN+rVV10", "program": "dft", "energy_above_hull_meV_per_atom": 66, "magnetic_order": "none"}, "notes_on_the_results": {"notes": ["Without the coupling, the valence edge at Γ is a threefold level. With it, the edge there is fourfold, counting spins, and a twofold level lies 127 meV lower, which is the split-off energy.", "Without the coupling, the conduction edge at Γ is a threefold level. The coupling splits it by under 3.0 meV."]}, "run_times": {"this_property": ["r²SCAN single point, 2 runs (7 atoms): 5 s (32 k-points) and 8 s (128 k-points) on 4 vCPUs (Intel Xeon).", "r²SCAN single point with band energies, 2 runs (7 atoms, 32 k-points): 5 s (bands at 2 k-points) and 10 s (bands at 19 k-points) on 4 vCPUs (Intel Xeon).", "r²SCAN+SOC single point with band energies (7 atoms, 32 k-points, with a search for the band edges over many further k-points): 9 s on 16 vCPUs (Intel Xeon).", "Together these used 4.3 vCPU-minutes."]}}